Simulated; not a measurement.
{"formula": "In3GaO6", "space_group": "Ia-3", "property": "barrier to an ion's migration", "of": {"ion": "O", "charge": -2, "mechanism": "vacancy", "path": "the easiest"}, "method": {"name": "r²SCAN in a supercell, on paths from nudged elastic bands in the learned potential PET-MAD", "program": "The DFT code, with UPET 0.3.1 and ASE 3.30 for the paths", "known_error": "For doubly charged ions in crystals without moments we have compared only four barriers with measurements, which plain r²SCAN missed by 0.1 to 0.3 eV, three of them too low."}, "notes": ["The barrier is the least energy, above the lowest form of one isolated vacancy, at which the hops that were found join into an endless path. The energy to make the vacancy, its binding to other defects, and zero-point motion are left out.", "The supercell has 80 atoms and repeats every 9.9 Å, with the crystal's lattice held. The vacancy is made by removing O²⁻, against a uniform background charge, so no polaron goes with it.", "The potential's own values, the neighbours at the saddle and the size corrections come from structures that the learned potential PET-MAD relaxed and DFT didn't. The potential was trained on r²SCAN, and has no notion of charge.", "Each energy has its own size correction, for the strain between the defect and its periodic copies, which the potential finds in a cell of 320 atoms. By a sum over point charges, the charge's interaction with its copies makes the barrier too high by about 0.4 eV divided by the static permittivity, which wasn't calculated.", "Fixed settings of the search for hops, unless a run says otherwise: BFGS relaxes the defect's forms to 0.015 eV/Å or for 150 steps, whichever comes first. A band starts with 5 to 9 images between its ends, and has springs of 1 eV/Å² and the improved tangent. FIRE moves it to 0.3 eV/Å or for 25 steps, and then, with its top image climbing and looser limits for the others, to 0.04 eV/Å or for 80 steps. A band that passes a resting place is split there. A top image that hasn't settled is then moved on its own, by BFGS. A hop is given up if its ends relax to other places, if over 0.12 eV/Å is left on its top image, or if an atom jumps over 2.2 Å between images. In a larger cell BFGS relaxes each form and saddle to 0.01 eV/Å or for 110 steps, with a saddle kept from moving along its band. Any band still running 120 minutes into the search is stopped, and so is any relaxation at 180 minutes.", "Fixed settings of DFT's correction of a hop: it takes up to 10 quasi-Newton steps, which start from the potential's force constants and move no atom over 0.2 Å. They end once the next is predicted to change the energy by under 0.02 eV, or 0.06 after the last that is allowed, and that change is added. A saddle whose first forces reach 0.15 eV/Å (rms) is also tested by a step off it, if any step is left.", "The remaining notes are on the crystal's structure and ground state.", "The gap of an oxide of Zn, Cd, In or tetravalent Sn in r²SCAN is often half the real one."], "caution": "Some of these results are doubtful; see the notes after them.", "structure": {"cell": {"a": 9.935}, "sites": [["In", "24d", 0.2864, 0, 0.25], ["Ga", "8a", 0, 0, 0], ["O", "48e", 0.0868, 0.1331, 0.6291]], "relaxed_in": "r²SCAN", "starting_structure": "an ordered model of a disordered alloy, made by putting other elements into a structure from the Materials Project or the Crystallography Open Database and relaxing it with the learned potential PET-OMat"}, "values": {"barrier_eV": 0.86, "path_crosses_the_crystal": "in all three directions", "hops_calculated_in_DFT": [{"between": "two O sites", "length_Å": 2.89, "saddle_above_the_lowest_form_eV": 0.86}, {"between": "two O sites", "length_Å": 2.68, "saddle_above_the_lowest_form_eV": 0.94}], "neighbours_of_the_moving_ion": {"at_the_limiting_saddle": "2 In at 2.00 to 2.27 Å and 1 Ga at 2.49 Å", "nearest_other_atom_there": "O at 2.54 Å", "nearest_In_there_had_they_not_moved": "1.90 to 2.40 Å", "nearest_In_when_it_is_on_its_lattice_site": "3 at 2.13 to 2.22 Å"}, "size_correction_in_the_barrier_eV": -0.07, "by_the_learned_potential_alone": {"barrier_eV": 0.88, "energies_along_the_limiting_hop_without_size_correction_eV": [0.0, 0.23, 0.71, 0.96, 0.76, 0.26, 0.0], "limiting_hop_bows_by_Å": 0.5}}, "ground_state": {"method": "r²SCAN", "program": "dft", "energy_above_hull_meV_per_atom": 39, "magnetic_order": "none"}, "notes_on_the_results": {"notes": ["For the lowest vacancy, the limiting saddle and the other saddle, DFT's energy is that of a structure which the potential relaxed and DFT didn't, since DFT's forces on it were already small. The path also needs 1 other kind of hop, with a lower saddle, which this calculation left to the potential.", "On the potential's vacancy and saddle, r²SCAN found forces of 0.06 eV/Å (rms), so small that the energy to be gained by relaxing was only estimated.", "In the supercell the potential has 0.96 eV for the saddle that limits its own easiest path, and on the same structures, with no atom moved, a second potential, PET-OMat, has 0.90 eV.", "The search follows a limited number of forms and hops, and can miss a lower path. Of 9 candidate hops, 6 were followed to a saddle.", "The remaining notes are on the crystal's structure and ground state.", "Another structure of this formula, one from Alexandria in space group R-3, lies 19 meV per atom below the crystal."]}, "run_times": {"this_property": ["The learned potential PET-MAD, relaxations and nudged elastic bands for a vacancy's hops (79 atoms, at least 6 paths, minima and saddles relaxed again with 319 atoms): 4.9 min on 16 vCPUs (Intel Xeon).", "The learned potential PET-MAD, finite-difference Hessian to precondition DFT's steps, 3 runs (79 atoms): 50 to 80 s each on 4 vCPUs, summing to 3.4 min.", "r²SCAN single point, 3 runs (79 atoms, 1 k-point, charged cell): 21 to 24 s each on 4 vCPUs (AMD EPYC), summing to 67 s.", "Together these used 97 vCPU-minutes."]}}